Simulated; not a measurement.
{"property": "core-level binding energies and their shifts (XPS)", "surface": "bare Cu(111)", "species": "Ge(NMe2)4 (tetrakis(dimethylamino)germane), adsorbed whole. 1 of its N is bonded to 1 Cu of the surface.", "structure_from": "r²SCAN+rVV10 in our DFT code relaxed it, after a search with a learned potential. It's the lowest structure found in which the adsorbate stays whole, and its reactions, which may lead lower, weren't searched for. In that functional it lies at -1.19 eV from the clean slab and the free adsorbate.", "series": ["Core levels after adsorption of compounds of Ge on bare Cu(111), changing the ligands", "Core levels after adsorption of the compounds M(NMe2)4 on bare Cu(111), changing the central atom M"], "slab": "The slab was cut from the bulk crystal, with 4 atomic layers. The lowest 2 are held at the bulk's places. Here its cell has 64 Cu, Ge, 8 C, 4 N and 24 H in all, on 0.88 nm², which makes 1.14 of the added species per nm².", "definition": "A binding energy is the energy that takes one electron out of that atom's core shell, with the other electrons relaxed and the nuclei held, as in the main line of an X-ray photoelectron spectrum (XPS). It counts from the Fermi level. For a shift from a gas, the clean face's work function is added. A shift is this line less the other, so that a positive one is a higher binding energy. Its initial-state part is the change in the depth of the shell's Kohn–Sham level without a hole, and its final-state part is the rest, which is negative where the hole is better screened. Satellites, multiplets and vibrations are left out.", "method": "Plane-wave PAW DFT in VASP 6.6.1, in r²SCAN, RPBE and PBEsol, all on that one structure, with a cutoff of 450 eV, real-space projectors, Gaussian smearing of 0.15 eV, a shifted 4×4 mesh, and the Coulomb kernel cut off across the vacuum. The PAW files are Cu, Ge_d, C, N_GW and H. Each energy is the difference of two self-consistent total energies, with and without the hole (ΔSCF). The hole is spherical and has no spin, and the rest of the core is frozen. The runs have no spin. The electron goes to the Fermi level. Our own classical correction, for a charge and its mirror image with the calculated dipole, takes out the repulsion of the hole's periodic images. Ge's 3d shell is in the valence, so a hole in its 3p shell stands in for one in 3d. Charges are Bader's, from critic2, and count the hole's own. They're only a rough guide to a shift, since a hole makes its atom's basin swell, and the border between two atoms of one element moves easily. So a species' gain of Bader electrons overstates what the hole draws from the slab, most of all where its atom is bonded to the surface. A bond here is a distance within about 0.4 Å of the sum of two covalent radii.", "scale": "The calculation gives only differences, so each functional is made to match one measured line of each element, which no shift depends on: Ge 3d5/2 at 36.85 eV in GeH4 gas (our estimate from the unresolved doublet's 36.9 eV in Perry and Jolly, 1973, on a later calibration); N 1s at 405.52 eV in NH3 gas (as given by Jana and Herbert, 2023); C 1s at 290.84 eV in CH4 gas (as given by Wang and Chong, 2025); Cu 2p3/2 at 932.7 eV from the Fermi level in copper (as given by the X-Ray Data Booklet).", "known_errors": "Our lab check was on faces of metals, clean and with atoms or small molecules. r²SCAN missed 19 measured shifts of the substrate's own top atoms by 0.07 eV on average, or 20% of their mean size (RPBE by 0.06 eV and PBEsol by 0.06 eV), and by 0.1 at most, and had the right sign in 15 of the 15 of 0.2 eV or more. It missed 34 binding energies by 0.20 eV on average, or 0.05% (RPBE by 0.26 eV and PBEsol by 0.27 eV), and by 0.7 at most. In a change of those from one species or surface to another it missed by 0.29 eV, or 23% of the changes' mean size. That met our own marks. It had no case like this one, with such a species on this sort of substrate, so these values' errors may be larger. On the molecules by which we chose the PAW files, r²SCAN's shifts differed on average from those of all-electron PySCF, whose whole core relaxes, by 0.04 eV for Ge (1%; 5 molecules; 0.10 eV in the final-state part alone), 0.04 eV for N (1%; 8 molecules; 0.02 eV in the final-state part alone), 0.05 eV for C (1%; 10 molecules; 0.03 eV in the final-state part alone) and 0.09 eV for Cu (16%; 3 molecules; 0.10 eV in the final-state part alone). In tests on Al, Cu or Ru, a line moved by 0.02 eV on average and 0.07 at most with the holes twice as far apart, at the same coverage (6 holes, in PBEsol); by 0.01 eV on average and 0.02 at most with a finer k-mesh (6 holes, in PBEsol); by 0.04 eV on average and 0.14 at most with a cutoff of 600 eV and exact projectors (6 holes, in r²SCAN). At the top of a tall species the holes' distance moved one by 0.11 eV. No thicker slab of a metal was tested. No shift of a surface species from a free molecule was checked against measurements, and such a one also has the error of the face's vacuum level. The lines are for this coverage, and include the field of the species in the other cells. In three PBEsol tests outside metals, a quarter of the coverage moved a line by 0.14 to 0.37 eV, or 14 to 27% of the species' change to the vacuum level. A line also depends on its structure: bonds 0.02 Å shorter moved one molecule's Hf 4f by 0.22 eV.", "substrate": {"about": "Its own lines are of a hole in a supercell of 64 atoms of the bulk crystal, at the slab's calculated lattice. The scales' crystals have lattices of their own, so even a pure metal's line can differ a little from the one that sets its scale.", "binding_energy_eV": {"Cu 2p3/2": {"r²SCAN": 932.8, "RPBE": 932.81, "PBEsol": 932.81}}, "clean_face's_work_function_eV": {"r²SCAN": 4.85, "RPBE": 4.61, "PBEsol": 4.92}, "work_function_with_the_species_in_r²SCAN_eV": 2.95}, "lines": [{"line": "Ge 3d5/2", "atom": "Ge1", "which_is": "Ge in Ge(NMe2)4, bonded to 4 N", "atoms_like_it_with_itself": 1, "bond_lengths_ang": {"N": [1.82, 1.84, 1.89, 1.9]}, "height_over_the_clean_face's_outermost_heavy_atom_ang": 3.5, "doubt": "With a hole in every cell the work function is under 2 eV, so the species probably draws too many electrons. In one such test, putting the holes twice as far apart cut those by 30%, and the line by 0.11 eV.", "binding_energy_eV": {"r²SCAN": 31.78, "RPBE": 31.79, "PBEsol": 31.61}, "shifts": [{"from": "free Ge(NMe2)4's Ge bonded to 4 N", "eV": {"r²SCAN": 0.79, "RPBE": 0.57, "PBEsol": 0.7}, "initial-state_part_in_r²SCAN_eV": 2.36, "final-state_part_in_r²SCAN_eV": -1.57}], "in_r²SCAN": {"bader_charge_without_and_with_the_hole_e": [2.08, 2.16], "species'_gain_of_bader_electrons_with_the_hole": 0.55, "correction_for_the_hole's_images_already_included_eV": -0.09}}, {"line": "N 1s", "atom": "N2", "which_is": "N in Ge(NMe2)4, bonded to 2 C and Ge, and to Cu of the surface", "atoms_like_it_with_itself": 1, "bond_lengths_ang": {"C": [1.48, 1.48], "Ge": [1.9], "surface Cu": [2.29]}, "height_over_the_clean_face's_outermost_heavy_atom_ang": 2.5, "doubt": "With a hole in every cell the work function is under 2 eV, so the species probably draws too many electrons. In one such test, putting the holes twice as far apart cut those by 30%, and the line by 0.11 eV.", "binding_energy_eV": {"r²SCAN": 399.38, "RPBE": 399.39, "PBEsol": 399.43}, "shifts": [{"from": "free Ge(NMe2)4's N bonded to 2 C and Ge", "eV": {"r²SCAN": 0.61, "RPBE": 0.43, "PBEsol": 0.57}, "initial-state_part_in_r²SCAN_eV": 2.75, "final-state_part_in_r²SCAN_eV": -2.14}], "in_r²SCAN": {"bader_charge_without_and_with_the_hole_e": [-1.21, -1.16], "species'_gain_of_bader_electrons_with_the_hole": 0.45, "correction_for_the_hole's_images_already_included_eV": -0.07}}, {"line": "C 1s", "atom": "C3", "which_is": "C in Ge(NMe2)4, bonded to 3 H and N", "atoms_like_it_with_itself": 8, "bond_lengths_ang": {"H": [1.09, 1.1, 1.1], "N": [1.47]}, "height_over_the_clean_face's_outermost_heavy_atom_ang": 2.9, "doubt": "With a hole in every cell the work function is under 2 eV, so the species probably draws too many electrons. In one such test, putting the holes twice as far apart cut those by 30%, and the line by 0.11 eV.", "binding_energy_eV": {"r²SCAN": 285.82, "RPBE": 285.79, "PBEsol": 285.68}, "shifts": [{"from": "free Ge(NMe2)4's C bonded to 3 H and N", "eV": {"r²SCAN": -0.31, "RPBE": -0.5, "PBEsol": -0.35}, "initial-state_part_in_r²SCAN_eV": 1.86, "final-state_part_in_r²SCAN_eV": -2.17}], "in_r²SCAN": {"bader_charge_without_and_with_the_hole_e": [0.3, -0.81], "species'_gain_of_bader_electrons_with_the_hole": 0.44, "range_of_the_like_atoms'_initial-state_shifts_from_this_one_eV": [-0.2, 0.12], "correction_for_the_hole's_images_already_included_eV": -0.05}}, {"line": "N 1s", "atom": "N4", "which_is": "N in Ge(NMe2)4, bonded to 2 C and Ge", "atoms_like_it_with_itself": 2, "bond_lengths_ang": {"C": [1.44, 1.45], "Ge": [1.82]}, "height_over_the_clean_face's_outermost_heavy_atom_ang": 4.0, "doubt": "With a hole in every cell the work function is under 2 eV, so the species probably draws too many electrons. In one such test, putting the holes twice as far apart cut those by 30%, and the line by 0.11 eV.", "binding_energy_eV": {"r²SCAN": 399.4, "RPBE": 399.42, "PBEsol": 399.44}, "shifts": [{"from": "free Ge(NMe2)4's N bonded to 2 C and Ge", "eV": {"r²SCAN": 0.63, "RPBE": 0.46, "PBEsol": 0.57}, "initial-state_part_in_r²SCAN_eV": 2.05, "final-state_part_in_r²SCAN_eV": -1.42}], "in_r²SCAN": {"bader_charge_without_and_with_the_hole_e": [-1.35, -1.21], "species'_gain_of_bader_electrons_with_the_hole": 0.46, "correction_for_the_hole's_images_already_included_eV": -0.15}}, {"line": "N 1s", "atom": "N5", "which_is": "N in Ge(NMe2)4, bonded to 2 C and Ge", "atoms_like_it_with_itself": 1, "bond_lengths_ang": {"C": [1.47, 1.48], "Ge": [1.89]}, "height_over_the_clean_face's_outermost_heavy_atom_ang": 2.6, "doubt": "With a hole in every cell the work function is under 2 eV, so the species probably draws too many electrons. In one such test, putting the holes twice as far apart cut those by 30%, and the line by 0.11 eV.", "binding_energy_eV": {"r²SCAN": 399.3, "RPBE": 399.31, "PBEsol": 399.35}, "shifts": [{"from": "free Ge(NMe2)4's N bonded to 2 C and Ge", "eV": {"r²SCAN": 0.53, "RPBE": 0.35, "PBEsol": 0.48}, "initial-state_part_in_r²SCAN_eV": 2.62, "final-state_part_in_r²SCAN_eV": -2.09}], "in_r²SCAN": {"bader_charge_without_and_with_the_hole_e": [-1.22, -1.17], "species'_gain_of_bader_electrons_with_the_hole": 0.44, "correction_for_the_hole's_images_already_included_eV": -0.07}}, {"line": "Cu 2p3/2", "atom": "Cu6", "which_is": "surface Cu bonded to 9 Cu, and to N of the species", "atoms_like_it_with_itself": 1, "bond_lengths_ang": {"Cu": "2.53 to 2.66", "species N": [2.29]}, "height_over_the_clean_face's_outermost_heavy_atom_ang": 0.2, "binding_energy_eV": {"r²SCAN": 932.42, "RPBE": 932.42, "PBEsol": 932.41}, "shifts": [{"from": "the substrate's own line", "eV": {"r²SCAN": -0.38, "RPBE": -0.39, "PBEsol": -0.4}, "initial-state_part_in_r²SCAN_eV": -0.4, "final-state_part_in_r²SCAN_eV": 0.02}], "in_r²SCAN": {"bader_charge_without_and_with_the_hole_e": [0.13, 0.62], "correction_for_the_hole's_images_already_included_eV": 0.0}}], "agreement_of_the_functionals": {"shifts_whose_sign_they_agree_on": 6, "shifts_whose_sign_they_disagree_on": 0, "their_mean_span": "0.16 eV, or 29% of the shifts' mean size"}, "clean_face's_top_atoms'_binding_energies_in_r²SCAN_eV": ["Cu bonded to 9 Cu, 0.0 Å deep: 932.48", "Cu bonded to 12 Cu, 2.0 Å deep: 932.77"], "structure": {"about": "In Å, with z along the outward normal. The atoms with lines are numbered, and the rest of the species and the slab's nearest atoms follow.", "cell_ang": [[10.07, 0.0, 0.0], [-5.035, 8.721, 0.0], [0.0, 0.0, 24.0]], "atoms": ["Ge1 0.00 0.00 0.00", "N2 1.53 0.45 -1.04", "C3 -2.06 1.85 -0.65", "N4 -0.01 -1.77 0.43", "N5 -1.56 0.50 -0.94", "Cu6 1.30 0.33 -3.31", "C -2.63 -0.45 -0.59", "H -2.35 -1.47 -0.87", "H -2.90 -0.41 0.47", "H -3.53 -0.19 -1.18", "H -2.38 1.97 0.39", "H -1.32 2.61 -0.90", "H -2.94 2.04 -1.29", "C 0.94 0.18 2.67", "N 0.10 0.80 1.66", "C -0.08 2.21 1.94", "H 1.15 -0.85 2.42", "H 1.90 0.71 2.78", "H 0.44 0.21 3.65", "H -0.73 2.35 2.82", "H 0.88 2.70 2.16", "H -0.53 2.75 1.11", "C -0.87 -2.23 1.50", "C 0.30 -2.82 -0.50", "H -1.17 -1.41 2.15", "H -0.35 -2.98 2.11", "H -1.78 -2.71 1.11", "H 0.88 -3.62 -0.01", "H -0.60 -3.29 -0.93", "H 0.89 -2.46 -1.35", "C 1.84 1.87 -0.72", "C 2.69 -0.34 -0.59", "H 2.71 2.18 -1.31", "H 1.00 2.52 -0.99", "H 2.08 2.00 0.35", "H 2.58 -1.39 -0.84", "H 3.59 0.03 -1.10", "H 2.85 -0.25 0.50", "Cu 2.56 2.54 -3.60", "Cu 7.57 2.55 -3.59", "Cu -1.25 0.35 -3.35", "Cu 0.03 -1.84 -3.58", "Cu 6.30 0.34 -3.60", "Cu 3.83 0.34 -3.59", "Cu 2.56 -1.85 -3.59", "Cu 0.03 2.56 -3.58", "Cu 0.04 1.04 -5.49", "Cu 2.53 1.05 -5.56", "Cu 1.30 -1.10 -5.56", "Cu 2.54 6.87 -3.58", "Cu 6.33 4.70 -3.59", "Cu 3.80 4.70 -3.57", "Cu 5.06 2.53 -3.57", "Cu 5.06 -1.84 -3.57", "Cu 1.29 4.71 -3.56", "Cu 3.81 -4.01 -3.56"]}, "run_times": ["the ground state of a slab in VASP, in PBEsol and then RPBE and then r²SCAN (101 atoms): 2,408 s on 16 vCPUs (AMD EPYC).", "a core hole of a slab in VASP, in PBEsol and then RPBE and then r²SCAN, 6 runs (101 atoms): 2,214 to 4,507 s each on 16 vCPUs (AMD EPYC, Intel Xeon)."]}